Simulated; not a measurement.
{"formula": "Ba2RhAs", "space_group": "Amm2", "property": "Bader charges", "method": {"name": "r²SCAN+rVV10, with Bader's analysis of the density", "program": "our DFT code", "known_error": "In our tests on over 100 crystals, our DFT code's and VASP's mean charges of an element differed by 0.01 e in the median, and by about 0.3 e at most, in perchlorates, where our DFT code's match a calculation with all the electrons."}, "notes": ["A Bader charge is not an oxidation state: in a salt it's usually smaller, and in an alloy it also counts how the atoms share the space.", "Our own script averages the atoms' charges, and gives any maximum of the density on a bond between two like atoms of a non-metal or metalloid to those atoms.", "Electrons between the atoms, as in an electride, count as an atom's unless the density has a maximum there."], "structure": {"cell": {"a": 4.678, "b": 4.799, "c": 10.62}, "sites": [["Ba", "2a", 0, 0, 0], ["Ba", "2b", 0.5, 0, 0.292], ["Rh", "2a", 0, 0, 0.6852], ["As", "2b", 0.5, 0, 0.5994]], "relaxed_in": "r²SCAN+rVV10", "starting_structure": "a calculated one from the Alexandria database"}, "values": {"mean_charges_e": {"Ba": 1.14, "Rh": -1.04, "As": -1.24}, "mean_basin_volumes_Å3": {"Ba": 29.3, "Rh": 29.9, "As": 30.8}}, "ground_state": {"method": "r²SCAN+rVV10", "program": "our DFT code", "energy_above_hull_meV_per_atom": 73, "magnetic_order": "none"}, "run_times": {"this_property": ["Our DFT code, r²SCAN+rVV10 single point with Bader charges (4 atoms, 1,792 k-points): 17 s on 16 vCPUs (AMD EPYC)."]}}